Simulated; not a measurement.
{"formula": "RaCl2", "space_group": "Fm-3m", "property": "band gap", "method": {"name": "HSE06, without phonons or spin–orbit coupling, but for the values that name the coupling", "program": "dft"}, "notes": ["The change that spin–orbit coupling makes to the gap is from HSE06 made self-consistent with it.", "The remaining notes are on the crystal's structure and ground state.", "Nearly all the compounds of Ra from which the hull is built are copies of like elements' compounds, so a missing competing phase is likelier than usual."], "caution": "The crystal's structure or ground state is in some doubt; see the notes after the results.", "structure": {"cell": {"a": 7.476}, "sites": [["Ra", "4a", 0, 0, 0], ["Cl", "8c", 0.25, 0.25, 0.25]], "relaxed_in": "r²SCAN+rVV10", "starting_structure": "a guess, made by putting other elements into another crystal's structure, with its cell estimated from like compounds, by learned potentials and a fit to DFT's volumes"}, "values": {"band_gap_eV": 6.52, "gap_type": "indirect", "valence_top_at": "X", "conduction_bottom_at": "Γ", "least_direct_gap_eV": 6.58, "least_direct_gap_at": "Γ", "band_gap_with_spin_orbit_eV": 6.46, "gap_type_with_spin_orbit": "indirect, but nearly direct", "least_direct_gap_with_spin_orbit_eV": 6.48}, "ground_state": {"method": "r²SCAN+rVV10", "program": "dft", "energy_above_hull_meV_per_atom": 15, "band_gap_eV": 5.69, "band_gap_with_spin_orbit_eV": 5.66, "magnetic_order": "none"}, "notes_on_the_results": {"notes": ["The remaining notes are on the crystal's structure and ground state.", "The crystal lies 15 meV per atom above another structure of this formula, one built by analogy with a form of BaCl₂, in space group Pnma."], "on_the_method": {"known_error": "In our tests on 19 halides to which it gave over 6 eV, HSE06 was 2 eV narrower than the measured gap on average."}}, "run_times": {"this_property": ["HSE06 single point with band energies, 2 runs (3 atoms, 4×4×4 k-mesh): 6 s (bands at 2 k-points) and 8 s (bands at 1 k-point) on 16 vCPUs (AMD EPYC).", "HSE06+SOC single point with band energies (3 atoms, 4×4×4 k-mesh, bands at 1 k-point): 2.0 min on 16 vCPUs (AMD EPYC).", "Together these used 36 vCPU-minutes."]}}